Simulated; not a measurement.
{"formula": "Hf5Rh4Cu", "space_group": "P4/mmm", "property": "relaxed structure and formation energy", "method": {"name": "r²SCAN", "program": "dft", "known_error": "On alloys and other crystals with few anions or none in our tests, it missed measured formation enthalpies by 0.05 eV per atom and volumes by 1.5% on average. Its competing phases and elements may have used any of our builds. Put on one zero, their energies agreed within 0.13 meV per atom in nine of ten, but about one magnetic run in fifty ended in another state."}, "notes": ["A learned potential took the relaxation's first steps, and DFT finished it. No distortion of lower symmetry was looked for, except any that an order of spins or orbitals brings, so the crystal may be unstable against one.", "The values with spin–orbit coupling rest on a further run, with no atom moved. All the others leave it out.", "The hull is built from a list of measured and predicted phases of these elements, in the same method. Most of those were relaxed by a learned potential and then loosely by DFT, which in a few left the potential's cell as it was.", "In our tests the cohesive energies of 22 transition metals missed by 0.4 eV per atom on average, and a compound carries its elements' errors in proportion.", "The states at the Fermi level are averaged over about 0.1 eV.", "A label such as Hf1 counts that element's sites, in the structure's order.", "The formation energy is relative to hcp Hf, fcc Rh and fcc Cu.", "Our list of phases has no other structure of this formula, so none was compared."], "values": {"formation_energy_eV_per_atom": -0.735, "energy_above_hull_meV_per_atom": 58, "cohesive_energy_eV_per_atom": 6.48, "band_gap_eV": 0.0, "states_at_fermi_level_per_eV_per_atom": 0.77, "unenhanced_sommerfeld_coefficient_mJ_per_K2_per_mol_of_atoms": 1.82, "density_g_per_cm3": 13.26, "volume_Å3_per_atom": 17.12, "magnetic_order": "none", "formation_energy_with_spin_orbit_eV_per_atom": -0.741, "band_gap_with_spin_orbit_eV": 0.0, "states_at_fermi_level_with_spin_orbit_per_eV_per_atom": 0.79, "dimensions_of_bonding": 3, "is_polar": false, "nearest_neighbours_Å": {"Hf–Rh": 2.79, "Hf–Cu": 2.8}, "neighbours": {"Hf1": "8 Rh at 2.80 Å and 6 Hf (2 at 3.19 and 4 at 3.28 Å)", "Hf2": "8 Rh (4 at 2.79 and 4 at 2.83 Å) and 6 Hf (2 at 3.19 and 4 at 3.28 Å)", "Hf3": "4 Cu at 2.80 Å, 4 Rh at 2.83 Å and 6 Hf (1 at 3.15, 1 at 3.19 and 4 at 3.28 Å)", "Rh1": "8 Hf (4 at 2.80 and 4 at 2.83 Å) and 6 Rh (1 at 3.15, 1 at 3.17 and 4 at 3.28 Å)", "Rh2": "8 Hf (4 at 2.79 and 4 at 2.83 Å), 5 Rh (1 at 3.17 and 4 at 3.28 Å) and 1 Cu at 3.20 Å", "Cu": "8 Hf at 2.80 Å, 2 Rh at 3.20 Å and 4 Cu at 3.28 Å"}, "lowest_mixture_of_other_formulas": [{"formula": "HfRh", "space_group": "Cmcm", "share_of_atoms": 0.8, "formation_energy_eV_per_atom": -0.946, "structure_is_by_analogy": true}, {"formula": "Hf7Cu10", "space_group": "Cmce", "share_of_atoms": 0.131, "formation_energy_eV_per_atom": -0.19, "structure_is_from": "the Materials Project"}, {"formula": "Hf2Cu", "space_group": "I4/mmm", "share_of_atoms": 0.069, "formation_energy_eV_per_atom": -0.153, "structure_is_from": "the Materials Project"}], "energy_above_that_mixture_meV_per_atom": 58}, "structure": {"cell": {"a": 3.281, "c": 15.908}, "sites": [["Hf", "1a", 0, 0, 0], ["Hf", "2g", 0, 0, 0.2007], ["Hf", "2g", 0, 0, 0.401], ["Rh", "2h", 0.5, 0.5, 0.0991], ["Rh", "2h", 0.5, 0.5, 0.2986], ["Cu", "1d", 0.5, 0.5, 0.5]], "relaxed_in": "r²SCAN", "before_relaxation": {"source": "a calculated one from the Alexandria database", "space_group": "P4/mmm", "cell": {"a": 3.29, "c": 16.065}, "sites": [["Hf", "1a", 0, 0, 0], ["Hf", "2g", 0, 0, 0.2012], ["Hf", "2g", 0, 0, 0.4015], ["Rh", "2h", 0.5, 0.5, 0.0992], ["Rh", "2h", 0.5, 0.5, 0.2992], ["Cu", "1d", 0.5, 0.5, 0.5]]}}, "notes_on_the_results": {"notes": ["No lower state came from starting with parallel or opposed spins."]}, "run_times": {"relaxation_and_ground_state": ["The learned potential PET-MAD, first guess at the structure, which DFT may not use (10 atoms): 13 s on 4 vCPUs (AMD EPYC).", "r²SCAN single point, 7 runs (10 atoms): from 16 s (256 k-points, light settings) to 71 s (256 k-points, spin-polarised, light settings) on 4 vCPUs (Intel Xeon), summing to 4.3 min.", "r²SCAN single point, 4 runs (20 atoms, 128 k-points, spin-polarised, light settings): 12 to 26 s each on 16 vCPUs, summing to 79 s.", "r²SCAN relaxation (10 atoms, 256 k-points, 5 steps): 9 s on 16 vCPUs (AMD EPYC).", "r²SCAN single point with band energies (10 atoms, 288 k-points, bands at 141 k-points): 10 s on 16 vCPUs (AMD EPYC).", "r²SCAN single point with density of states (10 atoms, 100 k-points, 800-point k-mesh for the density of states): 41 s on 4 vCPUs (Intel Xeon).", "r²SCAN+SOC single point with density of states (10 atoms, 100 k-points, 800-point k-mesh for the density of states): 23 s on 16 vCPUs (AMD EPYC).", "Together these used 53 vCPU-minutes."]}}